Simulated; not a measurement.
{"formula": "HfO2", "space_group": "P4_2/nmc", "property": "refractive index and optical absorption", "method": {"name": "r²SCAN by independent particles, moved to HSE06's gap, without excitons, local fields, phonons or spin–orbit coupling", "program": "dft", "known_error": "In our tests on 54 crystals with direct gaps over 1.2 eV, it missed the refractive index measured below the gap by 3% on average, while Abbe numbers were about a quarter too high, and absorption near the edge was often only half the measured."}, "notes": ["The onsets share the error of HSE06's gap. In our tests on 19 crystals other than halides to which it gave over 6 eV, HSE06 missed the measured gap, mostly an edge of absorption, by 0.65 eV on average, and was usually too narrow.", "The remaining notes are on the crystal's structure and ground state.", "The gap in r²SCAN is typically 20 to 30% too narrow, by our tests."], "structure": {"origin_choice": 2, "cell": {"a": 3.577, "c": 5.202}, "sites": [["Hf", "2a", 0.75, 0.25, 0.75], ["O", "4d", 0.25, 0.25, 0.0539]], "relaxed_in": "r²SCAN", "starting_structure": "a calculated one from the Materials Project"}, "values": {"refractive_index_at_long_wavelengths": 2.1, "electronic_permittivity": 4.42, "refractive_index_at_589_nm": 2.14, "refractive_index_at_589_nm_by_polarisation": {"across c": 2.17, "along c": 2.07}, "birefringence_at_long_wavelengths": 0.088, "birefringence_at_589_nm": 0.094, "abbe_number": 50, "onset_of_direct_absorption_at_1_per_μm_eV": 6.46, "onset_above_band_gap_eV": 0.09, "onset_of_direct_absorption_at_10_per_μm_eV": 6.71, "direct_absorption_at_589_nm_per_μm": 0, "efficiency_of_an_ideal_solar_cell_0.5_μm_thick_by_direct_absorption_percent": 0.0}, "measured": ["Measured on HfO2 (phase not stated): electronic permittivity 4 (from refractive index squared).", "Measured on HfO2 (phase not stated): electronic permittivity 4 (refractive index squared).", "Measured on HfO2 (phase not stated): refractive index 1.95 (infrared).", "Measured on HfO2 (phase not stated): refractive index 2.122 (at 589 nm)."], "ground_state": {"method": "r²SCAN", "program": "dft", "energy_above_hull_meV_per_atom": 48, "magnetic_order": "none"}, "notes_on_the_results": {"notes": ["Every transition is moved up by 1.11 eV, which makes the least direct gap 6.45 eV, as in HSE06. The band gap in HSE06 is 6.37 eV, and without phonons nothing is absorbed between the two.", "The transition across r²SCAN's least direct gap, at Γ, is allowed: its Kane energy 2|p|²/m is 2.7 eV, as a mean over polarisations (4.1 across c and 0.00 along c). Several states lie at each end, and the Kane energy is summed over those at one end.", "Some polarisation reaches 1 per μm at 6.46 eV, and at 6.86 eV all of them do, a spread of 0.40 eV. By axis, it is first reached at 6.46 eV across c and 6.86 eV along c.", "Up to 13 eV, the mean ε₂, smoothed, has peaks of 6.2 at 8.3 eV and 9.7 at 10.1 eV.", "The remaining notes are on the crystal's structure and ground state.", "The crystal lies 48 meV per atom above another structure of this formula, a measured one (COD 1528988) in space group P2_1/c."]}, "run_times": {"this_property": ["HSE06 single point with band energies (6 atoms, 72 k-points, bands at 3 k-points): 8 s on 16 vCPUs (AMD EPYC).", "r²SCAN single point with independent-particle optics, 2 runs (6 atoms, 256 k-points): 15 s (1 k-point for the optics, 22 empty bands) and 1.9 min (27 empty bands) on 4 vCPUs (Intel Xeon).", "Together these used 11 vCPU-minutes."]}}